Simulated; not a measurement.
{"formula": "BaNpTaO6", "space_group": "P-31c", "property": "relaxed structure and formation energy", "method": {"name": "r²SCAN", "program": "dft", "known_error": "On compounds of Pa to Cm in our tests, with or without rVV10, it missed over 50 measured formation enthalpies by 0.07 to 0.08 eV per atom and 147 volumes by 2.2% on average."}, "notes": ["A learned potential took the relaxation's first steps, and DFT finished it. No distortion of lower symmetry was looked for, except any that an order of spins or orbitals brings, so the crystal may be unstable against one.", "The values with spin–orbit coupling rest on a further run, with no atom moved and the spins started along c. All the others leave it out. With Pa to Cm we haven't tested the coupling's effect on the formation energy against measurement, and it can differ much between functionals and between programs.", "The hull is built from a list of measured and predicted phases of these elements, in the same method. Most of those were relaxed by a learned potential and then loosely by DFT, which in a few left the potential's cell as it was.", "In our tests the cohesive energies of 22 transition metals missed by 0.4 eV per atom on average, and a compound carries its elements' errors in proportion.", "In our tests the cohesive energies of Th to Cm missed by up to 1 eV per atom.", "The formation energy is relative to bcc Ba, α-Np, bcc Ta and O₂ molecules.", "Our list of phases has no other structure of this formula, so none was compared.", "A partly filled 5f shell has several states in r²SCAN, and a calculation can end in one that is up to 0.1 eV per atom above the lowest, with another gap and another ranking of the magnetic orders.", "The moments on neptunium are the spins alone, without the orbital moment, which opposes the spin and is usually as large or larger. The real moments on neptunium, and their order, may be quite different, or they may vanish.", "Neptunium has no stable isotope, so this crystal is radioactive.", "With spin–orbit coupling a gap in r²SCAN is usually too narrow, so it needn't be nearer the real one than the gap without.", "r²SCAN can choose the wrong magnetic order, or give one to a crystal that really has none."], "caution": "Some of these results are doubtful; see the notes after them.", "values": {"formation_energy_eV_per_atom": -3.256, "energy_above_hull_meV_per_atom": 96, "cohesive_energy_eV_per_atom": 6.74, "band_gap_eV": 0.87, "gap_is_direct": false, "least_direct_gap_eV": 0.99, "density_g_per_cm3": 7.13, "volume_Å3_per_atom": 16.85, "magnetic_order": "ferromagnetic", "kind_of_order_is_decided_in_this_method": false, "net_moment_μB_per_formula_unit": 2.0, "formation_energy_with_spin_orbit_eV_per_atom": -3.269, "band_gap_with_spin_orbit_eV": 0.57, "dimensions_of_bonding": 3, "is_polar": false, "nearest_neighbours_Å": {"Ta–O": 2.0, "Np–O": 2.14, "Ba–O": 2.73}, "neighbours": {"Ba": "6 O at 2.73 Å [BaO₆ octahedron, angles 86 to 94°]", "Np": "6 O at 2.14 Å [NpO₆ octahedron, angles 74 to 97°]", "Ta": "6 O at 2.00 Å [TaO₆ octahedron, angles 80 to 97°]", "O": "1 Ta at 2.00 Å, 1 Np at 2.14 Å and 1 Ba at 2.73 Å"}, "shortest_distances_of_other_pairs_Å": {"Np–Ta": 3.23}, "lowest_mixture_of_other_formulas": [{"formula": "BaTa2O6", "space_group": "Pbam", "share_of_atoms": 0.5, "formation_energy_eV_per_atom": -3.283, "structure_is_by_analogy": true}, {"formula": "BaNpO4", "space_group": "Pbcm", "share_of_atoms": 0.333, "formation_energy_eV_per_atom": -3.286, "structure_is_from": "the Materials Project"}, {"formula": "NpO2", "space_group": "Fm-3m", "share_of_atoms": 0.167, "formation_energy_eV_per_atom": -3.689, "structure_is_from": "the Materials Project"}], "energy_above_that_mixture_meV_per_atom": 96}, "structure": {"cell": {"a": 5.602, "c": 11.161}, "sites": [["Ba", "2b", 0, 0, 0], ["Np", "2c", "1/3", "2/3", 0.25], ["Ta", "2d", "2/3", "1/3", 0.25], ["O", "12i", 0.0187, 0.3935, 0.6504]], "relaxed_in": "r²SCAN", "before_relaxation": {"source": "a calculated one from the Alexandria database", "space_group": "P-31c", "cell": {"a": 5.639, "c": 11.328}, "sites": [["Ba", "2b", 0, 0, 0], ["Np", "2c", "1/3", "2/3", 0.25], ["Ta", "2d", "2/3", "1/3", 0.25], ["O", "12i", 0.0173, 0.3909, 0.6518]]}}, "notes_on_the_results": {"notes": ["Through its 6 O, Ba shares corners with 6 Np and 6 Ta. Through its 6 O, Np shares edges with 3 Ta, and corners with 6 Ba. Through its 6 O, Ta shares edges with 3 Np, and corners with 6 Ba.", "The magnetic order is undecided, since the lowest states are too close to rank with confidence.", "The band gap is indirect, from Γ to M. Both edges of the gap belong to the majority spin. The least direct gap within one spin lies at M. r²SCAN puts the filled 5f levels of neptunium too high and the empty ones too low, so the real gap may be much wider than r²SCAN's, as it was by 1.5 to 2 eV in our tests of three dioxides.", "A run with spin–orbit coupling can settle in several states, so it was started both afresh and from the saved density of a run without the coupling. The start from the density gives the values with the coupling, since it ended 111 meV per Np atom below the fresh start, which had a gap of 0.13 eV. These starts can't rule out a still lower state. Each run that read the density was on the DFT code, and its time includes a repeat of the run that saved it."]}, "run_times": {"relaxation_and_ground_state": ["The learned potential PET-OMat, first guess at the structure, which DFT may not use (18 atoms): 12 s on 4 vCPUs (AMD EPYC).", "r²SCAN single point, 6 runs (18 atoms): from 12 s (48 k-points, light settings) to 66 s (48 k-points, spin-polarised, light settings) on 4 vCPUs (Intel Xeon), summing to 4.2 min.", "r²SCAN single point, 13 runs (spin-polarised): from 22 s (18 atoms, 32 k-points) to 2.2 min (36 atoms, 48 k-points, light settings) on 16 vCPUs (Intel Xeon), summing to 10 min.", "r²SCAN relaxation (18 atoms, 75 k-points, spin-polarised, 6 steps): 63 s on 16 vCPUs (Intel Xeon).", "r²SCAN single point with band energies, 3 runs (18 atoms, spin-polarised): from 14 s (48 k-points, bands at 15 k-points) to 40 s (196 k-points, bands at 72 k-points) on 16 vCPUs (Intel Xeon), summing to 86 s.", "r²SCAN+SOC single point with band energies, 4 runs (18 atoms, 48 k-points): from 73 s (bands at 15 k-points) to 7.0 min (with a search for the band edges over many further k-points) on 16 vCPUs (Intel Xeon), summing to 16 min.", "Together these used 8.0 vCPU-hours."]}}